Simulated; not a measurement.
{"formula": "Ba5Mo2O10", "space_group": "Cc", "property": "altermagnetism and spin splitting", "method": {"name": "r²SCAN+U (U = 2.7 eV on Mo)", "program": "dft", "known_error": "Its classing of a given order agreed with a second analysis for all 137 antiferromagnets in our tests, so it is as sure as the calculated order and structure."}, "notes": ["These values belong to the calculated collinear order, which may well not be the real one, and another order would have others.", "The remaining notes are on the crystal's structure and ground state.", "The gap in r²SCAN+U may be too narrow, but a U on Mo or W can also open a gap in a crystal that is really a metal.", "r²SCAN+U can choose the wrong magnetic order, or give one to a crystal that really has none.", "A U can give moments to a compound with one d electron that really has none, as it does the metal SrVO₃, and VO₂, whose ions really pair."], "caution": "The crystal's structure or ground state is in some doubt; see the notes after the results.", "values": {"is_altermagnet": false, "largest_spin_moment_within_a_sphere_μB": 0.46, "best_other_order_less_best_altermagnet_meV_per_magnetic_atom": -1.5}, "structure": {"cell": {"a": 6.073, "b": 10.513, "c": 17.877, "beta": 90.46}, "sites": [["Ba", "4a", 0, 0, 0], ["Ba", "4a", 0.0042, -0.0027, 0.2283], ["Ba", "4a", 0.0137, 0.3365, 0.1156], ["Ba", "4a", 0.0079, 0.3164, 0.8825], ["Ba", "4a", 0.0249, 0.3458, 0.3451], ["Mo", "4a", 0.0117, 0.333, 0.5349], ["Mo", "4a", 0.4984, 0.1658, 0.1919], ["O", "4a", 0.2181, 0.4185, 0.6145], ["O", "4a", 0.2468, 0.2428, 0.4948], ["O", "4a", 0.234, 0.2732, 0.7454], ["O", "4a", 0.2493, 0.231, 0.2424], ["O", "4a", 0.2805, 0.098, 0.1085], ["O", "4a", 0.3033, 0.2594, 0.9726], ["O", "4a", 0.431, 0.4283, 0.364], ["O", "4a", 0.4908, 0.3153, 0.1175], ["O", "4a", 0.461, 0.0068, 0.2458], ["O", "4a", 0.4877, 0.0174, 0.9799]], "relaxed_in": "r²SCAN+U (U = 2.7 eV on Mo)", "starting_structure": "a guess, made by putting other elements into another crystal's structure, and relaxing or resizing it with learned potentials"}, "ground_state": {"method": "r²SCAN+U", "program": "dft", "energy_above_hull_meV_per_atom": 30, "magnetic_order": "antiferromagnetic"}, "notes_on_the_results": {"notes": ["In the calculated order, spins are opposed in all of the Mo1–Mo2 pairs at 2.81 Å. An element's sites are numbered as they come in the structure. The real crystal's pattern can be another.", "It isn't an altermagnet, since a translation takes one spin's atoms to the other's, which makes the two spins' bands the same at every k-point. Of the orders that were searched, the best altermagnet lies 1.5 meV per Mo higher. That compares the best order of each sort on the structure and k-points of the search's rougher runs, and so leaves out what each gains by relaxing.", "The remaining notes are on the crystal's structure and ground state.", "A U works against bonds between atoms of Mo or W, and favours moments in their place: in our tests with r²SCAN, it removed the pairs of MoO₂'s measured structure, and took the real La₂Mo₂O₇ from 9 to 67 meV per atom above the hull. Here such atoms have moments and lie near enough to bond, so those moments, the structure and any gap may be false, and the crystal may seem more stable than it is."]}}